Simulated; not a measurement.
{"formula": "PbZrO3", "space_group": "P4mm", "property": "relaxed structure and formation energy", "method": {"name": "r²SCAN", "program": "dft", "known_error": "On oxides and halides in our tests, it missed measured formation enthalpies by 0.07 eV per atom and volumes by 1% on average. Its competing phases and elements may have used one too. Put on one zero, their energies agreed within 0.13 meV per atom in nine of ten, but about one magnetic run in fifty ended in another state."}, "notes": ["The values with spin–orbit coupling rest on a further run, with no atom moved. All the others leave it out. In our tests on four compounds of Pb, formation energies lay 0.12 eV per atom below measured enthalpies on average without the coupling, and 0.03 below with it.", "The hull is built from a list of measured and predicted phases of these elements, in the same method. Most of those were relaxed by a learned potential and then loosely by DFT, which in a few left the potential's cell as it was.", "In our tests the cohesive energies of 22 transition metals missed by 0.4 eV per atom on average, and a compound carries its elements' errors in proportion.", "Without spin–orbit coupling, which lowers free atoms of Tl, Pb, Bi and Po, the cohesive energy is too high.", "A label such as O1 counts that element's sites, in the structure's order.", "The formation energy is relative to fcc Pb, ω-Zr (lower in r²SCAN than its usual form) and O₂ molecules.", "The gap in r²SCAN is typically 20 to 30% too narrow, by our tests.", "With spin–orbit coupling a gap in r²SCAN is usually too narrow, so it needn't be nearer the real one than the gap without."], "caution": "Some of these results are doubtful; see the notes after them.", "values": {"formation_energy_eV_per_atom": -2.696, "energy_above_hull_meV_per_atom": 48, "cohesive_energy_eV_per_atom": 6.1, "band_gap_eV": 2.6, "gap_is_direct": false, "least_direct_gap_eV": 3.08, "density_g_per_cm3": 7.86, "volume_Å3_per_atom": 14.63, "magnetic_order": "none", "formation_energy_with_spin_orbit_eV_per_atom": -2.632, "band_gap_with_spin_orbit_eV": 2.32, "least_direct_gap_with_spin_orbit_eV": 2.8, "dimensions_of_bonding": 3, "is_polar": true, "nearest_neighbours_Å": {"Zr–O": 1.97, "Pb–O": 2.55}, "neighbours": {"Pb": "8 O (4 at 2.55 and 4 at 2.96 Å) [4 more O at 3.47 Å]", "Zr": "6 O (1 at 1.97, 4 at 2.09 and 1 at 2.31 Å) [ZrO₆ octahedron, uneven bonds, angles 81 to 99°]", "O1": "2 Zr at 1.97 and 2.31 Å (180° apart) and 4 Pb at 2.96 Å", "O2": "2 Zr at 2.09 Å (161° apart) and 2 Pb at 2.55 Å"}, "shortest_distances_of_other_pairs_Å": {"Pb–Zr": 3.45}, "lowest_mixture_of_other_formulas": [{"formula": "ZrO2", "space_group": "P2_1/c", "share_of_atoms": 0.6, "formation_energy_eV_per_atom": -3.742, "structure_is_from": "the Materials Project"}, {"formula": "PbO", "space_group": "P4/nmm", "share_of_atoms": 0.4, "formation_energy_eV_per_atom": -1.248, "structure_is_from": "the Materials Project"}], "energy_above_that_mixture_meV_per_atom": 48}, "measured": ["Measured on PbZrO3 (Pbam): density 8.3 g/cm³.", "Measured on ZrPbO3 (Pbam): volume 14.25 Å³/atom (300 K, diffraction).", "Measured on ZrPbO3 (Pbam): volume 14.27 Å³/atom (100 K, diffraction)."], "structure": {"cell": {"a": 4.134, "c": 4.281}, "sites": [["Pb", "1a", 0, 0, 0], ["Zr", "1b", 0.5, 0.5, 0.4279], ["O", "1b", 0.5, 0.5, 0.8878], ["O", "2c", 0.5, 0, 0.3483]], "relaxed_in": "r²SCAN", "before_relaxation": {"source": "a calculated one from the Open Quantum Materials Database", "space_group": "P4mm", "cell": {"a": 4.132, "c": 4.314}, "sites": [["Pb", "1a", 0, 0, 0], ["Zr", "1b", 0.5, 0.5, 0.4368], ["O", "1b", 0.5, 0.5, 0.899], ["O", "2c", 0.5, 0, 0.3551]]}}, "notes_on_the_results": {"notes": ["A learned potential took the relaxation's first steps, and DFT finished it. Its relaxation looked for no distortion of lower symmetry, except any that an order of spins or orbitals brings. A separate calculation of its harmonic phonons, in the same method, gave an imaginary mode. That may mean that the crystal would distort at 0 K. These values are for the structure as given.", "Through its 8 O, Pb shares faces with 4 Pb and 4 Zr, and corners with 4 Pb and 4 Zr. Through its 6 O, Zr shares faces with 4 Pb, and corners with 4 Pb and 6 Zr (Zr–O–Zr 161 to 180°).", "Another structure of this formula, a measured one (COD 2003071) in space group Pbam, lies 14 meV per atom below the crystal. That structure has a formation energy of −2.710 eV per atom and 14.4 Å³ per atom, and is listed with 40 atoms in its primitive cell. On its own mesh of k-points, that structure's gap is 3.3 eV in r²SCAN.", "No moments survive from a start with parallel spins.", "The band gap is indirect, from X to Z. The least direct gap lies at Z."]}, "run_times": {"relaxation_and_ground_state": ["The learned potential PET-MAD, first guess at the structure, which DFT may not use (5 atoms): 14 s on 4 vCPUs (AMD EPYC).", "r²SCAN single point, 3 runs (5 atoms): from 5 s (500 k-points) to 7 s (128 k-points, spin-polarised) on 4 vCPUs (AMD EPYC), summing to 17 s.", "r²SCAN relaxation (5 atoms, 128 k-points, 5 steps): 6 s on 4 vCPUs (AMD EPYC).", "r²SCAN single point with band energies, 2 runs (5 atoms, 128 k-points): 4 s (bands at 24 k-points) and 6 s (bands at 100 k-points) on 4 vCPUs (AMD EPYC).", "r²SCAN+SOC single point with band energies (5 atoms, 5×5×5 k-mesh, bands at 10 k-points): 8 s on 4 vCPUs (AMD EPYC).", "r²SCAN+SOC single point with band energies (5 atoms, 5×5×5 k-mesh, with a search for the band edges over many further k-points): 6 s on 16 vCPUs (AMD EPYC).", "Together these used 5.3 vCPU-minutes."]}}